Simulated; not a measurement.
{"formula": "InTaO4", "space_group": "P2/c", "property": "the elastic constants, and the bulk, shear and Young's moduli", "method": {"name": "small strains, starting from the crystal as relaxed in BLYP", "program": "our DFT code", "run_in": "BLYP", "as_run": ["Our DFT code strained the relaxed crystal, in BLYP."], "in_general": "The cell is strained slightly along each independent direction, its atoms are relaxed, and the elastic constants are read from the stresses, in the ground state's own method and magnetic order. The moduli are Hill's means for a dense polycrystal at 0 K. They say how a perfect crystal gives at first, and nothing of when it yields or breaks. Our DFT code, VASP or ABINIT gives the forces and stresses, and our own scripts fit the constants to them. Outside our DFT code they also relax the atoms, and they correct VASP's stress for its cutoff."}, "notes": ["Our DFT code strained the relaxed crystal, in BLYP."], "structure": {"cell": {"a": 4.92, "b": 5.943, "c": 5.274, "beta": 91.35}, "sites": [["In", "2e", 0, 0.1754, 0.25], ["Ta", "2f", 0.5, 0.6704, 0.25], ["O", "4g", 0.2409, 0.1248, 0.6009], ["O", "4g", 0.2884, 0.395, 0.0638]], "relaxed_in": "BLYP", "starting_structure": "a measured one from the Crystallography Open Database"}, "values": {"bulk_modulus_in_GPa": 158, "shear_modulus_in_GPa": 66, "Young's_modulus_in_GPa": 173}, "notes_on_the_results": {"notes": ["Elastic constants in GPa (atoms relaxed under strains of about 1%, x along a and y in the plane of a and b): C₁₁ = 229, C₁₂ = 123, C₁₃ = 125, C₂₂ = 224, C₂₃ = 102, C₃₃ = 272, C₄₄ = 72.6, C₅₅ = 83.7, C₆₆ = 54.6, C₁₅ = 6.3, C₂₅ = −0.3, C₃₅ = 15.1, C₄₆ = −6.1.", "A polycrystal, by Hill's mean: bulk modulus 158 GPa, shear modulus 65.6 GPa, Young's modulus 173 GPa, Poisson's ratio 0.32."]}, "run_times": {"this_calculation": ["Our DFT code, BLYP relaxation in a fixed cell for the elastic constants, 5 runs (12 atoms, 120 k-points): from 13 s (1 step) to 71 s (6 steps) on 4 vCPUs, summing to 3.5 min.", "Our DFT code, BLYP relaxation in a fixed cell for the elastic constants, 4 runs (12 atoms, 120 k-points): from 8 s (6 steps) to 26 s (7 steps) on 16 vCPUs, summing to 61 s.", "Together these used 30 vCPU-minutes."]}}